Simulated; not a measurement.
{"formula": "Cs2PdSeS", "space_group": "Imm2", "property": "orbital make-up of the electronic states", "method": {"name": "r²SCAN+rVV10, with Löwdin's projections of the states", "program": "our DFT code", "known_error": "In our tests on 61 crystals, our DFT code and VASP agreed within 0.05 eV on a centre and 1 point on a share nine times in ten, but another choice of orbitals often changes a share by 10 to 60% of itself, and typically moves a centre by 0.1 eV, or by 0.3 for an early metal's d and 0.7 for a metal's p."}, "notes": ["Our DFT code projects the states on free atoms' orbitals, made orthogonal by Löwdin's method, and our own script averages over energy, so counts and shares are approximate.", "A shell's centre is the mean energy of the middle 80% of its filled states, over all its element's atoms, and its marks are the means around their 10% and 90% points. Its count includes its share of the bonds, so a formally empty shell has one too.", "Energies are from the valence-band top, and states are counted down to −12 eV, or −17 for Cs 5p, Se 4p and S 3p. A shell may have gaps between its marks, so its centre is a mean and needn't be a level. Weight in a distant band can pull a mark far out, and the centre too.", "The shares of the highest filled and the lowest empty state are means over any states that are degenerate with them. Those within 0.3 eV can differ, since a flatter band nearby can outweigh that state.", "The rest of the states lies in shells that aren't named, such as most elements' outer s, or in no orbital, as between the atoms. Most metals' empty p shells aren't projected on, so their neighbours' counts and shares take in part of that weight.", "The empty d shell of Cs isn't projected on, so the other atoms' shares take in part of that weight.", "These states are calculated without spin–orbit coupling, which would split Cs 5p and Se 4p.", "The remaining notes are on the crystal's structure and ground state.", "The gap in r²SCAN+rVV10 is typically 20 to 30% too narrow, by our tests."], "structure": {"cell": {"a": 3.763, "b": 10.495, "c": 7.627}, "sites": [["Cs", "4d", 0, 0.1915, 0], ["Pd", "2a", 0, 0, 0.4805], ["Se", "2b", 0, 0.5, 0.1949], ["S", "2b", 0, 0.5, 0.7835]], "relaxed_in": "r²SCAN+rVV10", "starting_structure": "a calculated one from the Open Quantum Materials Database"}, "values": {"filled_shells": {"Cs 5p": {"electrons_per_atom": 5.9, "centre_eV": -8.93, "lower_mark_eV": -9.6, "upper_mark_eV": -8.4}, "Pd 4d": {"electrons_per_atom": 9.0, "centre_eV": -2.42, "lower_mark_eV": -4.3, "upper_mark_eV": -0.8}, "Se 4p": {"electrons_per_atom": 4.9, "centre_eV": -2.24, "lower_mark_eV": -4.5, "upper_mark_eV": -0.6}, "S 3p": {"electrons_per_atom": 4.9, "centre_eV": -2.34, "lower_mark_eV": -4.5, "upper_mark_eV": -0.6}}, "shares_within_0.3_eV_of_the_valence_band_top_percent": {"Pd 4d": 36, "Se 4p": 30, "S 3p": 29, "the rest": 5}, "shares_within_0.3_eV_of_the_conduction_band_bottom_percent": {"Pd 4d": 33, "Se 4p": 26, "S 3p": 23, "the rest": 18}, "shares_of_the_highest_filled_state_percent": {"Se 4p": 34, "Pd 4d": 32, "S 3p": 31, "the rest": 4}, "shares_of_the_lowest_empty_state_percent": {"Pd 4d": 34, "Se 4p": 24, "S 3p": 22, "the rest": 21}}, "ground_state": {"method": "r²SCAN+rVV10", "program": "our DFT code", "energy_above_hull_meV_per_atom": 5, "magnetic_order": "none"}, "notes_on_the_results": {"notes": ["The highest energy at which Cs 5p holds most of the states is −8.19 eV, and the next band begins 3.35 eV above that."]}, "run_times": {"this_property": ["Our DFT code, r²SCAN+rVV10 single point with density of states (5 atoms, 8×8×8 k-mesh, 17×17×17 k-mesh for the density of states): 21 s on 16 vCPUs (AMD EPYC)."]}}